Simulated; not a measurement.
{"formula": "TeSe", "space_group": "P1", "property": "band gap", "method": {"name": "HSE06, without phonons or spin–orbit coupling, but for the values that name the coupling", "program": "dft", "known_error": "In our tests on 150 semiconductors to which it gave 1 to 4 eV, HSE06 missed the measured gap by 0.3 eV on average, and was up to about 1 eV too narrow in ionic ones."}, "notes": ["HSE06's band edges were sought on its k-mesh, at points where the ground state's bands lie at or near their edges, and where its own levels pointed to a narrower gap. So a place that symmetry doesn't fix is usually taken from those bands, and is only rough.", "The change that spin–orbit coupling makes to the gap is from HSE06 made self-consistent with it.", "In our tests on 16 gaps under 4 eV, HSE06 with the coupling was 0.2 eV narrower than measured on average, and it can be 1 eV narrower in an ionic crystal.", "Coordinates of k are in the reciprocal axes of the conventional cell."], "values": {"band_gap_eV": 1.02, "gap_type": "indirect", "valence_top_at": "near k = (0.24, −0.35, 0.1)", "conduction_bottom_at": "near k = (0.32, −0.33, 0)", "least_direct_gap_eV": 1.09, "least_direct_gap_at": "near k = (0.32, −0.33, 0)", "band_gap_with_spin_orbit_eV": 0.86, "least_direct_gap_with_spin_orbit_eV": 0.91}, "measured": ["Measured on Se0.5Te0.5 (alloy, P3121): optical gap 0.75 eV (approximate, nominal composition, optical absorption)."], "structure": {"cell": {"a": 4.314, "b": 4.361, "c": 10.986, "alpha": 89.07, "beta": 89.46, "gamma": 61.12}, "sites": [["Te", "1a", 0, 0, 0], ["Te", "1a", 0.0043, 0.9924, 0.5149], ["Te", "1a", 0.7362, 0.7229, 0.336], ["Se", "1a", 0.5047, 0.2229, 0.1666], ["Se", "1a", 0.504, 0.23, 0.6816], ["Se", "1a", 0.7339, 0.7725, 0.8357]], "relaxed_in": "r²SCAN+rVV10", "starting_structure": "a calculated one from the Materials Project"}, "ground_state": {"method": "r²SCAN+rVV10", "program": "dft", "energy_above_hull_meV_per_atom": 2, "band_gap_eV": 0.65, "band_gap_with_spin_orbit_eV": 0.51, "magnetic_order": "none"}, "notes_on_the_results": {"notes": ["At their nearest, the two edges' k-points lie 0.14 Å⁻¹ apart."]}, "run_times": {"this_property": ["HSE06 single point with band energies, 2 runs (6 atoms): 29 s (24 k-points, bands at 3 k-points) and 44 s (96 k-points, bands at 6 k-points) on 16 vCPUs.", "HSE06+SOC single point with band energies (6 atoms, 24 k-points, bands at 3 k-points): 3.2 min on 16 vCPUs (Intel Xeon).", "Together these used 71 vCPU-minutes."]}}